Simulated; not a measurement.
{"material": "amorphous As₄₇Se₅₃", "family": "selector and phase-change alloys", "design": {"base": "As", "second": "Se", "second_percent": 53, "third": null, "third_percent": 0, "fourth": null, "fourth_percent": 0}, "nominal_atomic_percent": {"As": 47.0, "Se": 53.0}, "method": "One cell of this glass, which learned potentials quenched from the melt and DFT then relaxed. One cell's values scatter about the glass's. The melts were cooled under a load, which was chosen to bring six trial glasses near their measured densities. So fast a quench leaves more disorder than a real glass has, and the composition may really crystallise or unmix. VASP then calculated the cells in r²SCAN+rVV10 at one k-point, without spin. A cell counts as relaxed if no force is over 0.15 eV/Å. A learned potential proposes how the ions follow a strain or a field, and directions in which it slides are pinned. That can leave one cell's modulus a fifth too high. The moduli are Voigt's averages, an upper bound. Neighbours are counted within 0.4 Å of the sum of their covalent radii but not across four-membered rings, and their means are over the atoms. The mean bond length averages each kind of bond's median. The formation energy is from the elements' crystals and molecules, whose runs had their own cutoff and k-meshes, with no correction. The electrons' responses are plain r²SCAN's. The spectrum is of independent electrons on a finer mesh, with the empty bands raised by HSE06's shift. Tauc's line is fitted where α is 100,000 to 400,000 per cm. The index is at 1550 nm, from that spectrum alone. The index leaves out the defects' absorption, below the Tauc gap or under 0.25 eV in r²SCAN. A nearly gapless cell's index can be a fifth from the others'.", "check_against_measurements": {"summary": "Against measurements on chalcogenide films and glasses, this method's mean error, and its root-mean-square error in a change, were: density 3% low and 4% (32 cases, and 1 with no value); Young's modulus 14% low and 20% (32 cases); index 7% high and 11% (18 cases); dielectric constant κ 4% high and 24% (8 cases, and 2 with no value); Tauc gap 22% low and 29% (27 cases). Over amorphous materials of all sorts, they were 1% high and 2% for 50 bond lengths, and 1% high and 13% for 53 coordination numbers. Between like materials the Tauc gap did no better than predicting no change. There were too few cases to judge dielectric constant κ. No formation energy or thermal conductivity was compared.", "properties": {"density": {"bar": "met", "least_change_taken_as_resolved": "10%"}, "Young's modulus": {"bar": "missed, with an error in a change of 20%, against a bar of 13% and 44% for predicting no change", "least_change_taken_as_resolved": "22%"}, "refractive index": {"bar": "missed, with an error in a change of 11%, against a bar of 3.5% and 22% for predicting no change", "least_change_taken_as_resolved": "13%"}, "mean bond length": {"bar": "missed, with an error in a change of 2.7% among films, against a bar of 2% and 22% for predicting no change", "least_change_taken_as_resolved": "4%"}, "mean coordination number": {"bar": "missed, with an error in a change of 13% (15% among films), against a bar of 10% and 69% for predicting no change", "least_change_taken_as_resolved": "17%"}}, "failed": {"Tauc gap, between like materials": "an error in a change of 29%, against a bar of 9% and 24% for predicting no change"}}, "atoms_in_the_cell": {"As": 46, "Se": 52}, "density_g_per_cm3": 4.522, "youngs_modulus_gpa": 16.436, "mean_coordination": 2.469, "mean_bond_length_angstrom": 2.437, "formation_energy_ev_per_atom": -0.024, "bulk_modulus_gpa": 16.213, "shear_modulus_gpa": 6.174, "failures": [], "structure_from_the_learned_potential": {"cubic_cell_side_angstrom": 14.118, "positions_angstrom": {"As": [[0.776, 7.352, 10.893], [5.308, 13.238, 0.768], [3.695, 8.865, 3.09], [0.413, 4.627, 2.96], [7.203, 6.93, 13.146], [7.607, 6.868, 6.65], [6.026, 3.347, 6.871], [10.202, 8.477, 5.146], [6.576, 1.183, 3.728], [8.431, 11.396, 7.361], [9.288, 9.432, 3.043], [12.968, 5.498, 8.331], [9.824, 6.24, 10.204], [3.224, 8.014, 7.968], [11.021, 12.168, 4.902], [6.639, 10.351, 13.516], [2.865, 9.672, 13.723], [12.283, 1.441, 3.98], [12.362, 3.494, 2.539], [11.167, 10.779, 2.234], [10.699, 2.841, 11.964], [5.97, 6.293, 4.877], [4.196, 13.002, 4.482], [13.976, 8.737, 8.996], [2.249, 0.44, 9.331], [12.108, 12.015, 13.612], [10.453, 13.104, 10.499], [2.773, 11.729, 11.057], [4.296, 7.194, 1.282], [3.646, 1.048, 5.53], [1.27, 11.551, 5.135], [7.458, 3.191, 10.178], [6.304, 6.985, 8.74], [11.037, 6.33, 13.603], [1.204, 1.192, 4.946], [10.365, 4.953, 2.962], [6.285, 3.355, 13.844], [13.453, 1.741, 9.327], [12.827, 3.836, 6.442], [9.999, 13.25, 6.938], [6.878, 13.891, 9.291], [9.415, 3.262, 4.615], [2.888, 4.278, 0.384], [12.691, 2.019, 0.468], [14.02, 8.102, 3.036], [12.469, 9.705, 0.429]], "Se": [[1.831, 9.936, 8.409], [1.394, 2.853, 1.653], [9.96, 1.173, 3.485], [1.025, 9.464, 12.096], [0.187, 6.356, 1.298], [0.985, 2.985, 6.605], [6.676, 7.484, 1.385], [4.271, 1.803, 3.329], [8.23, 11.87, 9.882], [8.62, 1.433, 8.902], [10.337, 1.741, 14.069], [0.53, 3.7, 10.067], [1.898, 7.807, 4.311], [12.348, 4.523, 12.67], [4.812, 9.32, 12.278], [5.293, 9.156, 8.552], [11.497, 6.404, 4.538], [11.567, 2.54, 8.069], [4.105, 5.044, 2.324], [2.89, 6.748, 10.034], [10.994, 7.77, 11.673], [4.12, 2.317, 13.81], [2.208, 12.632, 3.169], [11.658, 12.573, 8.509], [5.566, 5.278, 12.495], [8.163, 7.974, 9.943], [13.043, 0.193, 2.065], [12.395, 1.15, 11.423], [4.07, 13.788, 10.693], [3.428, 11.466, 6.195], [0.264, 13.499, 6.238], [5.83, 10.984, 1.578], [10.892, 6.715, 8.082], [7.207, 1.836, 12.163], [12.018, 10.053, 5.598], [2.099, 2.183, 11.002], [0.417, 10.027, 1.668], [8.893, 5.208, 13.465], [8.114, 4.626, 7.271], [5.222, 8.57, 4.924], [8.747, 11.428, 4.301], [2.518, 12.042, 13.473], [0.79, 12.839, 10.208], [7.21, 0.447, 1.516], [4.453, 5.082, 6.368], [5.263, 2.958, 9.157], [6.538, 12.893, 7.101], [7.282, 3.503, 3.549], [0.156, 7.147, 7.214], [6.462, 12.696, 12.816], [11.596, 11.204, 11.4], [9.926, 11.936, 0.529]]}}, "structure_relaxed_by_dft": {"cubic_cell_side_angstrom": 14.05, "positions_angstrom": {"As": [[0.698, 7.259, 10.891], [5.322, 13.05, 0.908], [3.743, 8.812, 2.959], [14.006, 4.596, 2.512], [7.429, 6.575, 13.128], [7.634, 6.948, 6.516], [6.019, 3.434, 6.918], [10.142, 8.67, 5.499], [6.469, 1.253, 3.711], [8.261, 11.395, 7.325], [9.116, 9.396, 3.352], [12.937, 5.433, 8.174], [9.708, 6.321, 10.278], [3.167, 7.989, 8.008], [10.976, 12.314, 4.916], [6.58, 10.139, 13.514], [2.668, 9.474, 13.767], [12.216, 1.782, 3.564], [11.92, 3.486, 1.754], [10.967, 10.724, 2.353], [10.701, 2.572, 11.659], [5.941, 6.334, 4.806], [4.181, 12.994, 4.626], [13.824, 8.68, 8.973], [2.466, 0.54, 9.451], [11.965, 11.929, 13.705], [10.703, 13.136, 10.428], [2.88, 11.7, 11.199], [4.424, 7.048, 1.233], [3.567, 1.195, 5.504], [1.254, 11.521, 5.327], [7.282, 3.258, 10.226], [6.386, 7.128, 8.668], [11.101, 5.888, 13.645], [1.139, 1.197, 4.829], [10.235, 5.198, 3.205], [6.266, 3.119, 13.841], [13.547, 1.775, 8.871], [12.633, 3.919, 6.167], [9.968, 13.171, 7.052], [6.692, 13.956, 8.989], [9.391, 3.326, 4.682], [2.928, 4.203, 0.438], [12.864, 1.628, 0.161], [14.042, 7.872, 2.868], [12.284, 9.614, 0.565]], "Se": [[1.782, 9.887, 8.519], [1.32, 2.816, 1.558], [9.892, 1.26, 3.461], [0.916, 9.404, 12.054], [0.349, 6.391, 0.927], [0.907, 3.138, 6.32], [6.799, 7.361, 1.353], [4.155, 1.761, 3.22], [7.914, 11.987, 9.742], [8.467, 1.6, 8.851], [10.457, 1.241, 13.617], [0.606, 3.712, 9.843], [1.987, 7.668, 4.166], [12.351, 4.291, 12.29], [4.688, 9.103, 12.39], [5.211, 9.215, 8.594], [11.395, 6.634, 4.739], [11.517, 2.49, 7.813], [4.147, 4.973, 2.388], [2.842, 6.686, 10.074], [10.8, 7.642, 11.992], [4.067, 2.161, 13.804], [2.198, 12.506, 3.322], [11.653, 12.227, 8.447], [5.64, 5.094, 12.499], [8.259, 8.196, 9.791], [12.97, 0.088, 2.011], [12.517, 1.005, 10.978], [4.172, 13.749, 10.948], [3.414, 11.564, 6.406], [0.183, 13.536, 6.258], [5.998, 10.806, 1.701], [10.955, 6.818, 8.254], [7.192, 1.707, 12.065], [12.037, 10.226, 5.575], [2.004, 2.239, 11.089], [0.309, 9.994, 1.779], [8.947, 4.755, 13.633], [8.117, 4.753, 7.297], [5.194, 8.633, 4.867], [8.647, 11.57, 4.303], [2.452, 11.867, 13.615], [0.981, 12.798, 10.167], [7.184, 0.455, 1.523], [4.455, 5.163, 6.368], [5.089, 3.088, 9.17], [6.711, 13.153, 6.67], [7.228, 3.548, 3.608], [0.168, 7.163, 7.136], [6.356, 12.497, 12.842], [11.667, 11.19, 11.435], [9.711, 11.735, 0.547]]}}, "run_times": ["melt and quench on a learned NEP in LAMMPS, and an anneal on PET-MAD-S 1.6, 6 runs (98 to 102 atoms): 699 to 1,343 s each on 4 vCPUs (AMD EPYC, Intel Xeon).", "r²SCAN+rVV10 relaxation in VASP, 6 runs (98 to 102 atoms): 625 to 914 s each on 16 vCPUs (AMD EPYC, Intel Xeon).", "r²SCAN response to a field in VASP, 4 runs (98 to 102 atoms): 1,065 to 1,779 s each on 16 vCPUs (AMD EPYC, Intel Xeon).", "r²SCAN+rVV10 force constants in VASP, 4 runs (98 to 102 atoms): 441 to 704 s each on 16 vCPUs (AMD EPYC).", "r²SCAN+rVV10 elastic constants in VASP, 6 runs (98 to 102 atoms): 592 to 1,325 s each on 16 vCPUs (AMD EPYC, Intel Xeon).", "HSE06 levels in VASP, 4 runs (98 to 102 atoms): 174 to 189 s each on 16 vCPUs (AMD EPYC, Intel Xeon).", "r²SCAN optical spectrum in VASP, 4 runs (98 to 102 atoms): 357 to 457 s each on 16 vCPUs (Intel Xeon)."]}